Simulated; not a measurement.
{"formula": "CaCo3Ge2", "space_group": "P6/mmm", "property": "plasma frequency and Fermi velocity", "method": {"name": "r²SCAN", "program": "The DFT code and BoltzTraP2 26.3.1", "known_error": "In our tests on 28 metals, its plasma frequencies missed the measured ones by 13% in the median and were mostly too high, most of all in the magnets Fe and FeSn, at 1.7 and 2.6 times the measured."}, "notes": ["BoltzTraP2 interpolated the bands from 11856 irreducible k-points. The sums over the Fermi surface are at 300 K, without spin–orbit coupling. The plasma frequency is Drude's, unscreened. All electrons are taken to have one mean free path λ, which isn't calculated. Correlations that make electrons heavier are left out.", "These are the figures of the magnetic order that is given, and can change much with that order.", "The remaining notes are on the crystal's structure and ground state.", "r²SCAN puts the magnetic metals Cr, Fe and Co too low in energy beside many of their compounds, so one that has been made can seem unstable, most of all where that element is among its competing phases.", "r²SCAN can give a metal moments that are too large, or that the real one lacks, and can choose the wrong order."], "values": {"plasma_frequency_eV": 3.15, "rms_fermi_velocity_1e5_m_per_s": 3.65, "resistivity_times_mean_free_path_1e-16_ohm_m2": 19.4, "lowest_plasma_frequency_eV": 2.58, "highest_plasma_frequency_eV": 4.05, "resistivity_times_mean_free_path_along_best_axis_1e-16_ohm_m2": 13.2, "resistivity_times_mean_free_path_along_worst_axis_1e-16_ohm_m2": 25.3}, "structure": {"cell": {"a": 5.254, "c": 3.703}, "sites": [["Ca", "1a", 0, 0, 0], ["Co", "3g", 0.5, 0, 0.5], ["Ge", "2c", "1/3", "2/3", 0]], "relaxed_in": "r²SCAN", "starting_structure": "a calculated one from the Alexandria database"}, "ground_state": {"method": "r²SCAN", "program": "dft", "energy_above_hull_meV_per_atom": 140, "magnetic_order": "antiferromagnetic"}, "notes_on_the_results": {"notes": ["The plasma frequency is 2.58 eV in the ab plane and 4.05 along c, with a root mean square of 3.15. On their own k-mesh, these sums have 0.42 states per eV and atom at the Fermi level.", "The resistivity times λ is 25.3 × 10⁻¹⁶ Ω m² in the ab plane and 13.2 along c, with a harmonic mean of 19.4."]}, "run_times": {"this_property": ["r²SCAN single point with band energies, 42 runs (12 atoms, 700 k-points, spin-polarised): from 22 s (bands at 48 k-points) to 1.9 min (bands at 320 k-points) on 16 vCPUs, summing to 37 min.", "BoltzTraP2, band interpolation and Boltzmann transport, 5 runs (12 atoms): from 5 s (14 bands, 48 irreducible k-points) to 26 s (14 bands, 1,560 irreducible k-points) on 4 vCPUs (Intel Xeon), summing to 52 s.", "BoltzTraP2, band interpolation and Boltzmann transport, 2 runs (12 atoms, 14 bands): 2.0 min (4,446 irreducible k-points) and 16 min (11,856 irreducible k-points) on 32 vCPUs (Intel Xeon).", "Together these used 19 vCPU-hours."]}}